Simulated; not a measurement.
{"formula": "Cu2GaAlTe4", "space_group": "I-4", "property": "Seebeck coefficient against doping and temperature", "of": {"carriers": "electrons"}, "method": {"name": "Boltzmann equation at a constant relaxation time, on HSE06's bands with spin–orbit coupling, as our own script fitted them to its levels and r²SCAN's", "program": "The DFT code and BoltzTraP2 26.3.1", "known_error": "In our tests on 16 doped crystals with gaps under 1 eV in r²SCAN, it missed 66 measured coefficients by 20 μV/K in the median, and nine in ten by under 70."}, "notes": ["BoltzTraP2 interpolated the bands from 249 k-points that symmetry leaves distinct, and misses further points near the edges by about 2 meV.", "Each mass is that of one parabolic band with as many electrons and the same conductivity or Seebeck coefficient.", "The values without an axis are for grains of all orientations side by side.", "While one sign of carrier conducts, the coefficient depends on how the relaxation time changes with energy, and not on its length. The second set of values has scattering in proportion to the density of states, which in doped crystals missed measurements by more, nearly always falling short, and sometimes had the wrong sign.", "Doping only moves the Fermi level in the static crystal's bands, which is crude at 10²¹ per cm³. Phonon drag and polarons are left out, and whether the crystal can be so doped or so heated isn't calculated.", "The remaining notes are on the crystal's structure and ground state.", "r²SCAN+rVV10 puts Cu's and Ag's filled d levels too high, so such a compound's gap is typically 0.6 to 1.1 eV too narrow, and can close.", "With spin–orbit coupling a gap in r²SCAN+rVV10 is usually too narrow, so it needn't be nearer the real one than the gap without."], "values": {"net_doping_per_cm3": [1e+18, 1e+19, 1e+20, 1e+21], "seebeck_coefficient_microvolt_per_K": {"300 K": [-394, -209, -90, -36], "600 K": [-521, -328, -165, -68], "900 K": [-602, -406, -226, -94]}, "seebeck_coefficient_with_scattering_by_density_of_states_microvolt_per_K": {"300 K": [-325, -139, -24, 17], "600 K": [-423, -230, -70, 10], "900 K": [-494, -298, -119, -6]}, "seebeck_coefficient_by_axis_microvolt_per_K": {"a": {"300 K": [-396, -211, -91, -40], "600 K": [-524, -331, -169, -75], "900 K": [-608, -412, -232, -101]}, "c": {"300 K": [-390, -204, -87, -23], "600 K": [-512, -319, -156, -46], "900 K": [-587, -391, -209, -69]}}, "conductivity_over_relaxation_time_1e18_per_ohm_m_s": {"300 K": [0.1, 0.97, 7.9, 46], "600 K": [0.082, 0.81, 7.0, 42], "900 K": [0.065, 0.65, 5.9, 38]}, "conductivity_over_relaxation_time_by_axis_1e18_per_ohm_m_s": {"a": {"300 K": [0.1, 1.0, 8.4, 51], "600 K": [0.086, 0.85, 7.5, 48], "900 K": [0.07, 0.7, 6.4, 44]}, "c": {"300 K": [0.094, 0.91, 7.1, 34], "600 K": [0.074, 0.72, 6.1, 31], "900 K": [0.056, 0.55, 4.9, 27]}}, "undoped_seebeck_coefficient_microvolt_per_K": {"900 K": -99}, "undoped_seebeck_coefficient_with_scattering_by_density_of_states_microvolt_per_K": {"900 K": -170}, "undoped_seebeck_coefficient_by_axis_microvolt_per_K": {"a": {"900 K": -138}, "c": {"900 K": -9}}, "undoped_conductivity_over_relaxation_time_1e18_per_ohm_m_s": {"900 K": 0.0011}, "undoped_conductivity_over_relaxation_time_by_axis_1e18_per_ohm_m_s": {"a": {"900 K": 0.0011}, "c": {"900 K": 0.001}}, "undoped_carriers_of_each_sign_per_cm3": {"900 K": 9300000000000000.0}, "fermi_level_above_the_conduction_band_bottom_eV": {"300 K": [-0.05, 0.02, 0.13, 0.37], "600 K": [-0.17, -0.05, 0.1, 0.34], "900 K": [-0.33, -0.15, 0.05, 0.32]}, "conductivity_mass_in_electron_masses": {"300 K": [0.28, 0.29, 0.35, 0.62], "600 K": [0.34, 0.35, 0.4, 0.66], "900 K": [0.43, 0.44, 0.48, 0.73]}, "seebeck_mass_in_electron_masses": {"300 K": [0.46, 0.48, 0.68, 1.2], "600 K": [0.62, 0.63, 0.76, 1.2], "900 K": [0.78, 0.78, 0.86, 1.1]}, "highest_power_factor_over_relaxation_time_1e10_W_per_m_K2_s": {"300 K": 6.5, "600 K": 22, "900 K": 38}, "doping_at_that_power_factor_per_cm3": {"300 K": 1e+20, "600 K": 3e+20, "900 K": 4e+20}, "seebeck_coefficient_at_that_power_factor_microvolt_per_K": {"300 K": -77, "600 K": -105, "900 K": -136}, "with_a_coefficient_of_at_least_100_microvolt_per_K": {"highest_power_factor_over_relaxation_time_1e10_W_per_m_K2_s": {"300 K": 6.2}, "doping_at_that_power_factor_per_cm3": {"300 K": 7e+19}, "seebeck_coefficient_at_that_power_factor_microvolt_per_K": {"300 K": -101}}, "gap_of_these_bands_eV": 1.39}, "structure": {"cell": {"a": 6.009, "c": 11.95}, "sites": [["Cu", "2a", 0, 0, 0], ["Cu", "2c", 0, 0.5, 0.25], ["Ga", "2b", 0, 0, 0.5], ["Al", "2d", 0, 0.5, 0.75], ["Te", "8g", 0.2395, 0.2497, 0.1253]], "relaxed_in": "r²SCAN+rVV10", "starting_structure": "a calculated one from the Open Quantum Materials Database"}, "ground_state": {"method": "r²SCAN+rVV10", "program": "dft", "energy_above_hull_meV_per_atom": 1, "magnetic_order": "none"}, "notes_on_the_results": {"notes": ["The bands are r²SCAN's, corrected by a fit to HSE06's own levels at 51 k-points. Near the edges the fit misses a point that is left out of it by about 3 meV, on average.", "The bands have a gap of 1.39 eV, against a gap of 0.83 eV in r²SCAN with spin–orbit coupling.", "Within 0.3 eV of their bottom, the conduction bands have minima at the zone-boundary point k = (0.5, 0.5, 0) (2 valleys), at the zone-boundary point k = (0, 0, 1) (one valley, 0.09 eV higher) and at Γ (one valley, 0.12 eV higher). Here k is in the reciprocal axes of the conventional cell. Valleys with a barrier of under 15 meV between them count as one.", "The undoped values hang on the gap, and the coefficient above all on the assumption that electrons and holes have the same relaxation time. At 900 K they hold only for a perfect crystal, since a real one's defects can outnumber so few carriers. At 300 and 600 K the gap is too wide for the sums to give them.", "The highest power factor is sought among the dopings of 10¹⁷ to 10²¹ per cm³ that give the coefficient the carriers' own sign, and leave the Fermi level within 0.5 eV of the gap. At 300 K its coefficient is under 100 μV/K in size, so the carriers' own conduction of heat would leave a poor thermoelectric."]}, "run_times": {"this_property": ["r²SCAN single point, 2 runs (8 atoms): 13 s (4×4×4 k-mesh) and 22 s (200 k-points) on 4 vCPUs.", "r²SCAN single point with band energies, 2 runs (8 atoms, 4×4×4 k-mesh): 16 s (bands at 23 k-points) and 27 s (bands at 62 k-points) on 4 vCPUs (AMD EPYC).", "r²SCAN+SOC single point with band energies, 5 runs (8 atoms, 4×4×4 k-mesh): from 19 s (bands at 20 k-points) to 53 s (bands at 121 k-points) on 16 vCPUs (AMD EPYC), summing to 2.8 min.", "r²SCAN+SOC single point with band energies, 2 runs (8 atoms, 4×4×4 k-mesh): 36 s (bands at 2 k-points) and 51 s (bands at 5 k-points) on 4 vCPUs (Intel Xeon).", "Gaussian-process model of a hybrid's correction to the bands, 4 runs: 1 to 3 s each on 4 vCPUs (AMD EPYC), summing to 8 s.", "HSE06+SOC single point with band energies, 3 runs (8 atoms, 16 k-points, light settings): from 3.0 min (bands at 14 k-points) to 5.2 min (bands at 18 k-points) on 16 vCPUs, summing to 13 min.", "BoltzTraP2, band interpolation and Boltzmann transport (8 atoms, 14 bands, 249 irreducible k-points): 13 s on 4 vCPUs (AMD EPYC).", "BoltzTraP2, band interpolation and search for valleys (8 atoms, 14 bands, 249 irreducible k-points): 10 s on 4 vCPUs (AMD EPYC).", "Together these used 4.4 vCPU-hours."]}}